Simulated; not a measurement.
{"formula": "Pd3Au3Ga2", "space_group": "P-62m", "property": "Mössbauer parameters", "of": {"nucleus": "197Au"}, "method": {"name": "r²SCAN", "program": "dft", "known_error": "Those of linear gold(I) were 11 to 38% too small, and those of square-planar gold(III) up to 1.9 mm/s off, most of all where the measured one is near zero."}, "notes": ["Spin–orbit coupling is left out, which can move the gradients at and beside Au. In our tests it moved some heavy elements' by next to nothing, and Bi's in Bi₂Se₃ by over half."], "structure": {"cell": {"a": 7.032, "c": 2.955}, "sites": [["Pd", "3f", 0.4015, 0, 0], ["Au", "3g", 0.7641, 0, 0.5], ["Ga", "2d", "1/3", "2/3", 0.5]], "relaxed_in": "r²SCAN", "starting_structure": "a calculated one from the Alexandria database"}, "values": {"sites": {"Au": {"isomer_shift_mm_per_s": null, "quadrupole_splitting_mm_per_s": -0.84, "Vzz_1e21_V_per_m2": -7.81, "asymmetry": 0.3, "Vzz_axis": "at right angles to c"}}}, "ground_state": {"method": "r²SCAN", "program": "dft", "energy_above_hull_meV_per_atom": 37, "magnetic_order": "none"}, "notes_on_the_results": {"notes": ["The parameters are for atoms at rest. Velocities are for the γ ray of 77.3 keV. The splitting has the sign of eQVzz, for the ground level's tabulated quadrupole moment Q of +547 mb (Stone, IAEA, INDC(NDS)-0833, 2021).", "At Au the isomer shift comes out as +0.02 mm/s.", "By Löwdin's projections in the DFT code, Au's d orbitals hold 9.72 electrons, and dxy + dx²−y² − (dxz + dyz)/2 − dz² is +0.03, with z along the axis of Vzz. These counts move charge from anions to cations, so they compare only between sites with like neighbours, and to about 0.03 electron. A positive imbalance makes Vzz more positive, but uneven p orbitals, which aren't counted, often outweigh it.", "The isomer shift is against a source in Pt, from the density at the nucleus by a straight line that is fitted to the measured shifts of 12 sites. It misses those by nearly a fifth of their range, so the shift isn't given as a value."]}, "run_times": {"this_property": ["r²SCAN single point with electric field gradients (8 atoms, 4,032 k-points): 50 s on 4 vCPUs (Intel Xeon).", "r²SCAN single point with electric field gradients on a coarser k-mesh as a check (8 atoms, 1,701 k-points): 31 s on 4 vCPUs (Intel Xeon).", "r²SCAN single point (8 atoms, 833 k-points): 34 s on 4 vCPUs (AMD EPYC).", "Together these used 7.7 vCPU-minutes."]}}